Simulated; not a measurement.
{"formula": "C15H20O3", "space_group": "P2_1", "property": "Bader charges", "method": {"name": "r²SCAN+rVV10, with Bader's analysis of the density", "program": "our DFT code", "known_error": "In our tests on over 100 crystals, our DFT code's and VASP's mean charges of an element differed by 0.01 e in the median, and by about 0.3 e at most, in perchlorates, where our DFT code's match a calculation with all the electrons."}, "notes": ["Sites are numbered by element in the order of the structure's list, and are given only where an element's atoms differ by 0.05 e or more.", "A Bader charge is not an oxidation state: in a salt it's usually smaller, and in an alloy it also counts how the atoms share the space.", "Our own script averages the atoms' charges, and gives any maximum of the density on a bond between two like atoms of a non-metal or metalloid to those atoms.", "The remaining notes are on the crystal's structure and ground state.", "In a crystal of molecules, the gap in r²SCAN+rVV10 was typically 35 to 45% narrower than by G₀W₀ in our tests."], "values": {"mean_charges_e": {"C": 0.19, "H": 0.03, "O": -1.19}, "charges_of_unlike_sites_e": {"C1": -0.03, "C2": 0.09, "C3": 0.39, "C4": -0.02, "C5": 0.05, "C6": 0.42, "C7": -0.06, "C8": 1.52, "C9": 0.57, "C10": -0.04, "C11": -0.02, "C12": 0.03, "C13": 0.05, "C14": 0.0, "C15": -0.04, "H1": 0.03, "H2": 0.02, "H3": 0.03, "H4": 0.02, "H5": 0.05, "H6": 0.08, "H7": 0.03, "H8": 0.05, "H9": 0.03, "H10": 0.02, "H11": 0.02, "H12": 0.03, "H13": 0.05, "H14": 0.02, "H15": 0.03, "H16": 0.05, "H17": 0.0, "H18": 0.03, "H19": 0.06, "H20": 0.01, "O1": -1.18, "O2": -1.22, "O3": -1.17}, "mean_basin_volumes_Å3": {"C": 8.9, "H": 6.8, "O": 14.9}}, "structure": {"cell": {"a": 7.185, "b": 8.048, "c": 11.234, "beta": 95.8}, "sites": [["C", "2a", -0.0257, 0.0017, 0.2302], ["C", "2a", 0.1838, 0.0444, 0.2588], ["C", "2a", 0.2047, 0.2299, 0.2564], ["C", "2a", 0.2243, 0.5, 0.1473], ["C", "2a", 0.2197, 0.3143, 0.1545], ["C", "2a", 0.2182, 0.7095, 0.4783], ["C", "2a", 0.2253, 0.2184, 0.0447], ["C", "2a", 0.2329, 0.2467, 0.4703], ["C", "2a", 0.2473, 0.9752, 0.3807], ["C", "2a", 0.2562, 0.0537, 0.0448], ["C", "2a", 0.265, 0.9518, 0.9348], ["C", "2a", 0.2843, 0.0725, 0.479], ["C", "2a", 0.2988, 0.9669, 0.1634], ["C", "2a", 0.3617, 0.0171, 0.602], ["C", "2a", 0.4896, 0.4759, 0.8021], ["H", "2a", 0.0472, 0.3677, 0.7645], ["H", "2a", 0.074, 0.5455, 0.8595], ["H", "2a", 0.1089, 0.5603, 0.7056], ["H", "2a", 0.1112, 0.5459, 0.0829], ["H", "2a", 0.1367, 0.7794, 0.5375], ["H", "2a", 0.1392, 0.6029, 0.4416], ["H", "2a", 0.1518, 0.8598, 0.9255], ["H", "2a", 0.2109, 0.5584, 0.2333], ["H", "2a", 0.2038, 0.2856, 0.9605], ["H", "2a", 0.2544, 0.0287, 0.8545], ["H", "2a", 0.2513, -0.011, 0.6592], ["H", "2a", 0.2572, 0.8366, 0.1543], ["H", "2a", 0.3485, 0.6654, 0.526], ["H", "2a", 0.3555, 0.5426, 0.1156], ["H", "2a", 0.3955, 0.8804, 0.939], ["H", "2a", 0.4454, 0.1173, 0.6453], ["H", "2a", 0.4162, 0.4249, 0.8742], ["H", "2a", 0.4508, 0.9083, 0.5988], ["H", "2a", 0.4453, 0.4066, 0.7207], ["H", "2a", 0.4457, 0.6053, 0.7888], ["O", "2a", 0.1818, 0.3165, 0.3601], ["O", "2a", 0.2266, 0.3374, 0.5562], ["O", "2a", 0.2552, 0.8097, 0.377]], "relaxed_in": "r²SCAN+rVV10", "starting_structure": "a measured one from the Crystallography Open Database"}, "ground_state": {"method": "r²SCAN+rVV10", "program": "our DFT code", "energy_above_hull_meV_per_atom": 170, "magnetic_order": "none"}, "notes_on_the_results": {"notes": ["The basins leave out 3% of the cell, where the density is under 0.001 electrons per bohr³.", "The remaining notes are on the crystal's structure and ground state.", "Its volume ends 9% smaller than in the measured structure from which it began. The calculation leaves out thermal and zero-point expansion."]}, "run_times": {"this_property": ["Our DFT code, r²SCAN+rVV10 single point with Bader charges (76 atoms, 72 k-points): 82 s on 16 vCPUs (Intel Xeon)."]}}